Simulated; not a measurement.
{"formula": "YSc2Au", "space_group": "Immm", "property": "Mössbauer parameters", "of": {"nucleus": "197Au"}, "method": {"name": "r²SCAN", "program": "dft", "known_error": "Those of linear gold(I) were 11 to 38% too small, and those of square-planar gold(III) up to 1.9 mm/s off, most of all where the measured one is near zero."}, "notes": ["Spin–orbit coupling is left out, which can move the gradients at and beside Au. In our tests it moved some heavy elements' by next to nothing, and Bi's in Bi₂Se₃ by over half.", "The line was fitted to shifts from −1.47 to +2.45 mm/s, so one outside that range may be further off."], "structure": {"cell": {"a": 3.516, "b": 5.076, "c": 10.798}, "sites": [["Y", "2a", 0, 0, 0], ["Sc", "4j", 0.5, 0, 0.2903], ["Au", "2c", 0.5, 0.5, 0]], "relaxed_in": "r²SCAN", "starting_structure": "a calculated one from the Alexandria database"}, "values": {"sites": {"Au": {"isomer_shift_mm_per_s": null, "quadrupole_splitting_mm_per_s": -1.36, "Vzz_1e21_V_per_m2": -11.7, "asymmetry": 0.77, "Vzz_axis": "along b"}}}, "ground_state": {"method": "r²SCAN", "program": "dft", "energy_above_hull_meV_per_atom": 106, "magnetic_order": null}, "notes_on_the_results": {"notes": ["The parameters are for atoms at rest. Velocities are for the γ ray of 77.3 keV. The splitting has the sign of eQVzz, for the ground level's tabulated quadrupole moment Q of +547 mb (Stone, IAEA, INDC(NDS)-0833, 2021).", "At Au the isomer shift comes out as +6.65 mm/s.", "By Löwdin's projections in the DFT code, Au's d orbitals hold 9.55 electrons, and dxy + dx²−y² − (dxz + dyz)/2 − dz² is +0.01, with z along the axis of Vzz. These counts move charge from anions to cations, so they compare only between sites with like neighbours, and to about 0.03 electron. A positive imbalance makes Vzz more positive, but uneven p orbitals, which aren't counted, often outweigh it.", "The isomer shift is against a source in Pt, from the density at the nucleus by a straight line that is fitted to the measured shifts of 12 sites. It misses those by nearly a fifth of their range, so the shift isn't given as a value."]}, "run_times": {"this_property": ["r²SCAN single point with electric field gradients (4 atoms, 11,664 k-points): 4.1 min on 4 vCPUs (Intel Xeon).", "r²SCAN single point with electric field gradients on a coarser k-mesh as a check (4 atoms, 4,096 k-points): 45 s on 4 vCPUs (Intel Xeon).", "r²SCAN single point (4 atoms, 2,560 k-points): 67 s on 4 vCPUs (Intel Xeon).", "Together these used 24 vCPU-minutes."]}}